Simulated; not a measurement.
{"formula": "Ti2Mn5AlB2", "space_group": "P4/mbm", "property": "relaxed structure and formation energy", "method": {"name": "r²SCAN", "program": "dft", "known_error": "On magnetic metals in our tests, it missed measured formation enthalpies by 0.08 eV per atom and volumes by 2% on average. Its competing phases and elements may have used any of our builds. Put on one zero, their energies agreed within 0.13 meV per atom in nine of ten, but about one magnetic run in fifty ended in another state."}, "notes": ["A learned potential took the relaxation's first steps, and DFT finished it. No distortion of lower symmetry was looked for, except any that an order of spins or orbitals brings, so the crystal may be unstable against one.", "The hull is built from a list of measured and predicted phases of these elements, in the same method. Most of those were relaxed by a learned potential and then loosely by DFT, which in a few left the potential's cell as it was.", "In our tests the cohesive energies of 22 transition metals missed by 0.4 eV per atom on average, and a compound carries its elements' errors in proportion.", "The states at the Fermi level are averaged over about 0.1 eV.", "A label such as Mn1 counts that element's sites, in the structure's order.", "Our list of phases has no other structure of this formula, so none was compared.", "r²SCAN can give a metal moments that are too large, or that the real one lacks, and can choose the wrong order."], "caution": "Some of these results are doubtful; see the notes after them.", "structure": {"cell": {"a": 8.679, "c": 3.084}, "sites": [["Ti", "4g", 0.1712, 0.6712, 0], ["Mn", "2c", 0, 0.5, 0.5], ["Mn", "8j", 0.0687, 0.2203, 0.5], ["Al", "2a", 0, 0, 0], ["B", "4g", 0.3798, 0.8798, 0]], "relaxed_in": "r²SCAN", "before_relaxation": {"source": "a calculated one from the Alexandria database", "space_group": "P4/mbm", "cell": {"a": 8.686, "c": 3.012}, "sites": [["Ti", "4g", 0.1741, 0.6741, 0], ["Mn", "2c", 0, 0.5, 0.5], ["Mn", "8j", 0.0686, 0.2196, 0.5], ["Al", "2a", 0, 0, 0], ["B", "4g", 0.378, 0.878, 0]]}}, "values": {"formation_energy_eV_per_atom": -0.38, "energy_above_hull_meV_per_atom": 74, "cohesive_energy_eV_per_atom": 4.53, "band_gap_eV": 0.0, "states_at_fermi_level_per_eV_per_atom": 0.52, "unenhanced_sommerfeld_coefficient_mJ_per_K2_per_mol_of_atoms": 1.23, "density_g_per_cm3": 5.99, "volume_Å3_per_atom": 11.62, "magnetic_order": "ferrimagnetic", "kind_of_order_is_decided_in_this_method": false, "net_moment_μB_per_formula_unit": 8.78, "dimensions_of_bonding": 3, "is_polar": false, "nearest_neighbours_Å": {"Mn–B": 2.12, "Mn–Al": 2.53, "Ti–B": 2.56}, "neighbours": {"Ti": "3 B (1 at 2.56 and 2 at 2.57 Å), 10 Mn (2 at 2.61, 4 at 2.76 and 4 at 2.77 Å) and 2 Ti at 3.08 Å", "Mn1": "4 B at 2.13 Å, 4 Mn at 2.50 Å and 4 Ti at 2.61 Å", "Mn2": "2 B at 2.12 Å (93° apart), 4 Mn (1 at 2.50, 1 at 2.59 and 2 at 2.83 Å), 2 Al at 2.53 Å and 4 Ti (2 at 2.76 and 2 at 2.77 Å)", "Al": "8 Mn at 2.53 Å [cube]", "B": "6 Mn (4 at 2.12 and 2 at 2.13 Å) and 3 Ti (1 at 2.56 and 2 at 2.57 Å)"}, "shortest_distances_of_other_pairs_Å": {"Al–Al": 3.08, "Ti–Al": 3.22}, "lowest_mixture_of_other_formulas": [{"formula": "Mn2TiAl", "space_group": "Fm-3m", "share_of_atoms": 0.4, "formation_energy_eV_per_atom": -0.299, "structure_is_from": "the Materials Project"}, {"formula": "TiB2", "space_group": "P6/mmm", "share_of_atoms": 0.3, "formation_energy_eV_per_atom": -1.115, "structure_is_from": "the Materials Project"}, {"formula": "Mn", "share_of_atoms": 0.3}], "energy_above_that_mixture_meV_per_atom": 74}, "notes_on_the_results": {"notes": ["The formation energy is relative to ω-Ti (lower in r²SCAN than its usual form), antiferromagnetic δ-Mn (lower in r²SCAN than its usual form), fcc Al and α-rhombohedral B.", "The magnetic order is undecided, since the lowest states are too close to rank with confidence."]}, "run_times": {"relaxation_and_ground_state": ["The learned potential PET-OMat, first guess at the structure, which DFT may not use (20 atoms): 9 s on 4 vCPUs (Intel Xeon).", "r²SCAN single point (20 atoms, 40 k-points, spin-polarised): 65 s on 4 vCPUs (Intel Xeon).", "r²SCAN single point, 3 runs (20 atoms, spin-polarised, light settings): from 24 s (162 k-points) to 38 s (180 k-points) on 16 vCPUs, summing to 95 s.", "r²SCAN relaxation, 8 runs (spin-polarised): from 35 s (20 atoms, 162 k-points, 6 steps) to 2.1 min (40 atoms, 90 k-points, 7 steps) on 16 vCPUs (Intel Xeon), summing to 10 min.", "r²SCAN single point, 2 runs: 26 s (20 atoms, 224 k-points, light settings) and 83 s (40 atoms, 24 k-points, spin-polarised) on 4 vCPUs (Intel Xeon).", "r²SCAN single point, 23 runs (spin-polarised): from 12 s (20 atoms, 224 k-points, light settings) to 1.9 min (40 atoms, 128 k-points, light settings) on 16 vCPUs (Intel Xeon), summing to 17 min.", "r²SCAN single point with band energies (20 atoms, 352 k-points, bands at 125 k-points, spin-polarised): 45 s on 16 vCPUs (Intel Xeon).", "Together these used 7.9 vCPU-hours."]}}